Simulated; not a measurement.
{"formula": "PtInGa", "space_group": "Pnma", "property": "orbital make-up of the electronic states", "method": {"name": "r²SCAN, with Löwdin's projections of the states", "program": "our DFT code", "known_error": "In our tests on 61 crystals, our DFT code and VASP agreed within 0.05 eV on a centre and 1 point on a share nine times in ten, but another choice of orbitals often changes a share by 10 to 60% of itself, and typically moves a centre by 0.1 eV, or by 0.3 for an early metal's d and 0.7 for a metal's p."}, "notes": ["Our DFT code projects the states on free atoms' orbitals, made orthogonal by Löwdin's method, and our own script averages over energy, so counts and shares are approximate.", "A shell's centre is the mean energy of the middle 80% of its filled states, over all its element's atoms, and its marks are the means around their 10% and 90% points. Its count includes its share of the bonds, so a formally empty shell has one too.", "Energies are from the Fermi level, and states are counted down to −12 eV, or −17 for In 5s, In 5p, Ga 4s and Ga 4p. A shell may have gaps between its marks, so its centre is a mean and needn't be a level. Weight in a distant band can pull a mark far out, and the centre too.", "Densities of states are of both spins, and are converged to about 5%, except beside narrow peaks and in dips. Those at the Fermi level are averaged over about 0.1 eV, so beside a steep edge they take in its tail.", "The rest of the states lies in shells that aren't named, such as most elements' outer s, or in no orbital, as between the atoms. Most metals' empty p shells aren't projected on, so their neighbours' counts and shares take in part of that weight.", "These states are calculated without spin–orbit coupling, which would split In 5p and Pt 5d."], "values": {"filled_shells": {"Pt 5d": {"electrons_per_atom": 9.0, "centre_eV": -3.72, "lower_mark_eV": -5.4, "upper_mark_eV": -2.3}, "In 5s": {"electrons_per_atom": 1.0, "centre_eV": -6.16, "lower_mark_eV": -9.2, "upper_mark_eV": -1.7}, "In 5p": {"electrons_per_atom": 1.9, "centre_eV": -3.88, "lower_mark_eV": -8.3, "upper_mark_eV": -0.6}, "Ga 4s": {"electrons_per_atom": 1.2, "centre_eV": -6.53, "lower_mark_eV": -9.3, "upper_mark_eV": -1.6}, "Ga 4p": {"electrons_per_atom": 2.0, "centre_eV": -3.73, "lower_mark_eV": -7.8, "upper_mark_eV": -0.6}}, "states_at_the_fermi_level_per_eV_per_atom": 0.38, "mean_states_per_eV_per_atom_in_ranges_from_the_fermi_level": {"−1.5 to 0 eV": 0.38, "−0.3 to 0 eV": 0.38, "0 to 0.3 eV": 0.38, "0 to 1.5 eV": 0.31}, "shares_at_the_fermi_level_percent": {"Ga 4p": 33, "In 5p": 27, "Pt 5d": 20, "Ga 4s": 7, "In 5s": 6, "the rest": 7}, "states_at_the_fermi_level_per_eV_per_atom_of_its_element": {"Pt 5d": 0.23, "In 5s": 0.065, "In 5p": 0.31, "Ga 4s": 0.079, "Ga 4p": 0.37}}, "structure": {"cell": {"a": 8.858, "b": 4.357, "c": 6.128}, "sites": [["Pt", "4c", 0.1202, 0.25, 0.2213], ["In", "4c", 0.3768, 0.25, 0.9902], ["Ga", "4c", 0.3705, 0.25, 0.4876]], "relaxed_in": "r²SCAN", "starting_structure": "a calculated one from the Alexandria database"}, "ground_state": {"method": "r²SCAN", "program": "our DFT code", "energy_above_hull_meV_per_atom": 38, "magnetic_order": "none"}, "notes_on_the_results": {"notes": ["Within 1.5 eV of the Fermi level the density of states, per eV and atom and averaged over about 0.1 eV, is highest (0.46) at −0.90 eV. Within 1.5 eV of the Fermi level it is lowest (0.20) at the upper end of that range."]}, "run_times": {"this_property": ["Our DFT code, r²SCAN single point with density of states (12 atoms, 192 k-points, 1,320-point k-mesh for the density of states): 40 s on 16 vCPUs (AMD EPYC)."]}}